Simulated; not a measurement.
{"formula": "Cr2Pu5S12", "space_group": "C2/m", "property": "refractive index and optical absorption", "method": {"name": "r²SCAN by independent particles, moved to HSE06's gap, without excitons, local fields, phonons or spin–orbit coupling", "program": "dft"}, "notes": ["HSE06 can open a false gap in a magnetic chalcogenide, pnictide or intermetallic compound of V, Cr, Fe, Co or Ni that is really a metal, or make a real gap far too wide: in one of our tests three times the measured one.", "Coordinates of k are in the reciprocal axes of the conventional cell.", "The remaining notes are on the crystal's structure and ground state.", "A partly filled 5f shell has several states in r²SCAN, and a calculation can end in one that is up to 0.1 eV per atom above the lowest, with another gap and another ranking of the magnetic orders.", "r²SCAN puts the filled 5f levels of plutonium too high and the empty ones too low, so the real gap may be much wider than r²SCAN's.", "With spin–orbit coupling a gap in r²SCAN is usually too narrow, so it needn't be nearer the real one than the gap without.", "r²SCAN can choose the wrong magnetic order, or give one to a crystal that really has none."], "caution": "Some of these results are doubtful; see the notes after them.", "structure": {"cell": {"a": 15.106, "b": 6.954, "c": 8.496, "beta": 105.74}, "sites": [["Cr", "4g", 0, 0.2485, 0], ["Pu", "2c", 0, 0, 0.5], ["Pu", "4i", 0.3054, 0, 0.653], ["Pu", "4i", 0.3156, 0, 0.1571], ["S", "4i", 0.0014, 0, 0.8111], ["S", "4i", 0.4971, 0, 0.7987], ["S", "8j", 0.1508, 0.2465, 0.5731], ["S", "8j", 0.165, 0.252, 0.084]], "relaxed_in": "r²SCAN", "starting_structure": "a calculated one from the Alexandria database"}, "values": {"refractive_index_at_589_nm": null, "onset_of_direct_absorption_at_1_per_μm_eV": null}, "ground_state": {"method": "r²SCAN", "program": "dft", "energy_above_hull_meV_per_atom": 6, "magnetic_order": "ferromagnetic", "kind_of_order_is_decided_in_this_method": false}, "notes_on_the_results": {"notes": ["The unshifted direct gap is under 0.15 eV. The dipoles grow as one over that gap, and a shift doesn't shrink them, so the absorption near the edge can be far too high. So none of the figures in these notes is given as a value.", "Optical spectrum by independent particles, in the DFT code with r²SCAN, without excitons, local fields, phonons or spin–orbit coupling. Every transition is moved up by 0.62 eV, which makes the least direct gap 0.74 eV, as in HSE06. The band gap in HSE06 is 0.71 eV, and without phonons nothing is absorbed between the two.", "The transition across r²SCAN's least direct gap, at the zone-boundary point k = (1, 0, 0), is weak: its Kane energy 2|p|²/m is 0.02 eV, as a mean over polarisations. Both ends of the gap are degenerate there, and the Kane energy is for one state at one end, summed over those at the other. If their numbers differ, that one state is at the end with fewer. The first one at that point whose mean Kane energy is 1 eV or more lies 2.34 eV higher. But absorption is strong just above that gap, from transitions at other k-points, so this one doesn't describe the edge, which is given no Kane energy.", "Averaged over polarisations, absorption reaches 1 per μm (10⁴ cm⁻¹) at 0.74 eV, which is 0.03 eV above the band gap of 0.71 eV, and 10 per μm at 0.77 eV. At 589 nm (2.10 eV) it is 20 per μm.", "The polarisations' onsets lie close together: their spread, from where one reaches 1 per μm to where all do, is 0.01 eV.", "Up to 8 eV, the mean ε₂, smoothed by 0.1 eV, has peaks of 15 at 0.8 eV, 7.3 at 1.6 eV and 7.7 at 4.7 eV.", "With the ions held, the mean permittivity is 13.93 in the static limit, for a long-wave index of 3.73 and a birefringence of 0.558. At 589 nm the mean refractive index is 2.59 (2.50 at 11° from c, 2.64 at 27° from a and 2.68 along b), with a birefringence of 0.183. That photon's energy lies above the direct gap, so the index there is the real part of a complex one, and can change fast with the wavelength. The mean index rises by 0.0247 from 656 to 486 nm, for an Abbe number of 64.4, which doesn't count, since the crystal absorbs at or near those wavelengths.", "Sunlight (AM1.5G) offers 60.0 mA/cm² above the band gap of 0.71 eV, of which a film 500 nm thick on a mirror, with no reflection at its front, absorbs 58.1. With only the radiative loss of a perfect absorber with that gap, the film's efficiency would be 23.3%.", "The shift exceeds the gap that it corrects, so the strength of the absorption near the edge is uncertain. In a magnet one shift for all transitions is crude, and those within an ion's own shell, which colour many such crystals, are missing. Its magnetic order, with its orbitals, has less symmetry than the given structure, and so adds to any difference between polarisations. Domains, or warmth, would average that part out. With Pu, spin–orbit coupling could lower the edge by anything from almost nothing to about 1.2 eV, and no value from this spectrum is corrected for that. If p, d or f levels of Pu form a band edge, spin–orbit coupling mixes them, which can brighten a weak or forbidden transition, though not one that parity forbids. r²SCAN misplaces the f levels of Pu, so the transitions from or to them are unreliable.", "The remaining notes are on the crystal's structure and ground state.", "The ground state's moments on plutonium are the spins alone, without the orbital moments that spin–orbit coupling brings. The real moments on plutonium, and their order, may be quite different, or they may vanish.", "The magnetic order is undecided, since an order that lay near or below parallel spins in rougher runs has no final run on this structure.", "A distortion to a lower symmetry shifts atoms by up to 0.05 Å, which is averaged out in the structure that is given."], "on_the_method": {"known_error": "Our tests don't cover a spectrum that fails its checks."}}, "run_times": {"this_property": ["HSE06 single point with band energies, 2 runs (19 atoms, 3×3×3 k-mesh, spin-polarised): 63 min (bands at 7 k-points) and 70 min (bands at 5 k-points) on 16 vCPUs (Intel Xeon).", "HSE06 single point with band energies (19 atoms, 3×3×3 k-mesh, bands at 7 k-points, spin-polarised): 25 min on 32 vCPUs (AMD EPYC).", "PBEsol+U single point, 6 runs (19 atoms, 9 k-points, spin-polarised): 17 s to 2.3 min each on 4 vCPUs (AMD EPYC), summing to 4.1 min.", "PBEsol+U search for the lowest filling of the orbitals (19 atoms, 9 k-points, spin-polarised, light settings): 2.6 min on 4 vCPUs (AMD EPYC).", "r²SCAN single point with independent-particle optics, with its SCF unconverged (19 atoms, 96 k-points, 150 empty bands, spin-polarised): 8.1 min on 16 vCPUs (Intel Xeon).", "r²SCAN single point with independent-particle optics (19 atoms, 96 k-points, 150 empty bands, k·p interpolation between the k-points, spin-polarised): 11 min on 32 vCPUs (AMD EPYC).", "r²SCAN single point with independent-particle optics (19 atoms, 96 k-points, 1 k-point for the optics, 94 empty bands, spin-polarised): 16 min on 16 vCPUs (Intel Xeon).", "Together these used 62 vCPU-hours."]}}